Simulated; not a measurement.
{"formula": "TlAgHfS3", "space_group": "P2_1/m", "property": "effective masses", "method": {"name": "r²SCAN without spin–orbit coupling or phonons, as the bare bands' conductivity masses, averaged over each edge's carriers at 300 K", "program": "The DFT code and BoltzTraP2 26.3.1", "known_error": "In our tests against HSE06 with spin–orbit coupling, r²SCAN's mean masses were 8% off for the electrons of 12 semiconductors and 13% off for the holes of nine, which were mostly too light."}, "notes": ["A carrier's mass is the harmonic mean over directions.", "The distance to the next band is the least at one k-point, among the states within 0.1 eV of the edge.", "Values are capped at 50 mₑ. A heavier mass is only rough, and the interpolation's noise can make it far too light.", "Coordinates of k are in the reciprocal axes of the conventional cell.", "The remaining notes are on the crystal's structure and ground state.", "r²SCAN puts Cu's and Ag's filled d levels too high, so such a compound's gap is typically 0.6 to 1.1 eV too narrow, and can close."], "values": {"electron_mass_mₑ": 1.1, "electron_masses_by_direction_mₑ": {"along b": 0.57, "at 4° from the normal to the bc plane": 1.2, "at 4° from c": 4.2}, "electron_density_of_states_mass_mₑ": 1.5, "effective_density_of_conduction_states_at_300_K_per_cm3": 4.8e+19, "conduction_bottom_at": "zone-boundary point k = (0, 0, 0.5)", "distance_to_the_next_conduction_band_eV": 0.25, "hole_mass_mₑ": 1.1, "hole_masses_by_direction_mₑ": {"along b": 0.49, "along [101]": 1.4, "at 13° from [10−1]": "over 50"}, "hole_density_of_states_mass_mₑ": 2.4, "effective_density_of_valence_states_at_300_K_per_cm3": 9.3e+19, "valence_top_at": "Γ", "distance_to_the_next_valence_band_eV": 0.17}, "structure": {"cell": {"a": 7.929, "b": 3.785, "c": 9.856, "beta": 109.16}, "sites": [["Tl", "2e", 0.2256, 0.25, 0.1979], ["Ag", "2e", 0.4464, 0.25, 0.8903], ["Hf", "2e", 0.81, 0.25, 0.3469], ["S", "2e", 0.3948, 0.25, 0.628], ["S", "2e", 0.7713, 0.25, 0.0838], ["S", "2e", 0.9534, 0.25, 0.626]], "relaxed_in": "r²SCAN", "starting_structure": "a calculated one from the Open Quantum Materials Database"}, "ground_state": {"method": "r²SCAN", "program": "dft", "energy_above_hull_meV_per_atom": 9, "magnetic_order": "none"}, "notes_on_the_results": {"notes": ["Holes, whose edge lies at Γ: 0.49 mₑ along b, 1.44 along [101] and 96 at 13° from [10−1], with a harmonic mean of 1.09. Their density-of-states mass, with all bands and valleys, is 2.40 mₑ. At the edge's own wavevector, the next band lies 0.53 eV lower. Among the states within 0.1 eV of the edge, that vertical distance falls to about 0.17 eV."]}, "run_times": {"this_property": ["r²SCAN single point with band energies, 6 runs (12 atoms, 36 k-points): from 10 s (bands at 59 k-points) to 33 s (bands at 281 k-points) on 16 vCPUs (Intel Xeon), summing to 2.1 min.", "BoltzTraP2, band interpolation and Boltzmann transport (12 atoms, 5 bands, 681 irreducible k-points): 24 s on 4 vCPUs (AMD EPYC).", "Together these used 36 vCPU-minutes."]}}